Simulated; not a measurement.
{"formula": "Ag4In", "space_group": "Fdd2", "property": "relaxed structure and formation energy", "method": {"name": "r²SCAN", "program": "dft", "known_error": "On alloys and other crystals with few anions or none in our tests, it missed measured formation enthalpies by 0.05 eV per atom and volumes by 1.5% on average. Its competing phases and elements may have used any of our builds. Put on one zero, their energies agreed within 0.13 meV per atom in nine of ten, but about one magnetic run in fifty ended in another state."}, "notes": ["A learned potential took the relaxation's first steps, and DFT finished it. No distortion of lower symmetry was looked for, except any that an order of spins or orbitals brings, so the crystal may be unstable against one.", "The hull is built from a list of measured and predicted phases of these elements, in the same method. Most of those were relaxed by a learned potential and then loosely by DFT, which in a few left the potential's cell as it was.", "In our tests the cohesive energies of 22 transition metals missed by 0.4 eV per atom on average, and a compound carries its elements' errors in proportion.", "The states at the Fermi level are averaged over about 0.1 eV.", "A label such as Ag1 counts that element's sites, in the structure's order.", "The formation energy is relative to fcc Ag and tetragonal In."], "values": {"formation_energy_eV_per_atom": -0.029, "energy_above_hull_meV_per_atom": 17, "cohesive_energy_eV_per_atom": 2.8, "band_gap_eV": 0.0, "states_at_fermi_level_per_eV_per_atom": 0.25, "unenhanced_sommerfeld_coefficient_mJ_per_K2_per_mol_of_atoms": 0.58, "density_g_per_cm3": 9.95, "volume_Å3_per_atom": 18.24, "magnetic_order": "none", "dimensions_of_bonding": 3, "is_polar": true, "nearest_neighbours_Å": {"Ag–Ag": 2.84, "Ag–In": 2.84}, "neighbours": {"Ag1": "8 Ag at 2.84 to 3.19 Å and 3 In (1 at 2.84, 1 at 2.90 and 1 at 2.97 Å)", "Ag2": "9 Ag at 2.84 to 3.19 Å and 3 In (1 at 2.88, 1 at 3.11 and 1 at 3.19 Å)", "In": "12 Ag at 2.84 to 3.19 Å [distorted anticuboctahedron]"}, "lowest_mixture_of_other_formulas": [{"formula": "Ag5In", "space_group": "C2/m", "share_of_atoms": 0.6, "formation_energy_eV_per_atom": -0.04, "structure_is_from": "Alexandria"}, {"formula": "Ag3In", "space_group": "Pmmn", "share_of_atoms": 0.4, "formation_energy_eV_per_atom": -0.054, "structure_is_by_analogy": true}], "energy_above_that_mixture_meV_per_atom": 17}, "structure": {"cell": {"a": 9.883, "b": 14.086, "c": 5.241}, "sites": [["Ag", "16b", 0.0257, 0.2035, 0], ["Ag", "16b", 0.0412, 0.0989, 0.5385], ["In", "8a", 0, 0, 0.0643]], "relaxed_in": "r²SCAN", "before_relaxation": {"source": "a calculated one from the Alexandria database", "space_group": "Fdd2", "cell": {"a": 9.981, "b": 14.193, "c": 5.332}, "sites": [["Ag", "16b", 0.027, 0.2034, 0], ["Ag", "16b", 0.0429, 0.0991, 0.54], ["In", "8a", 0, 0, 0.0687]]}}, "notes_on_the_results": {"notes": ["Another structure of this formula, one from Alexandria in space group I4/m, lies 15 meV per atom below the crystal. That structure has a formation energy of −0.044 eV per atom and 18.1 Å³ per atom, and is listed with 5 atoms in its primitive cell. On its own mesh of k-points, that structure's gap is zero in r²SCAN.", "No lower state came from starting with parallel spins."]}, "run_times": {"relaxation_and_ground_state": ["The learned potential PET-MAD, first guess at the structure, which DFT may not use (10 atoms): 13 s on 4 vCPUs (AMD EPYC).", "r²SCAN single point, 5 runs (10 atoms): from 16 s (192 k-points, light settings) to 43 s (500 k-points) on 4 vCPUs (Intel Xeon), summing to 2.1 min.", "r²SCAN relaxation, 2 runs (10 atoms): 14 s (240 k-points, 5 steps) and 82 s (500 k-points, 4 steps) on 16 vCPUs (Intel Xeon).", "r²SCAN single point with band energies (10 atoms, 240 k-points, bands at 218 k-points): 25 s on 16 vCPUs (Intel Xeon).", "Together these used 42 vCPU-minutes."]}}